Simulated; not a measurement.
{"film": "amorphous In–Ga–Zn oxide (In:Ga:Zn = 2:3:1)", "defect": "one added H", "method": "Plane-wave PAW DFT in VASP 6.6.1, with the potentials In_d, Ga_d_GW, Zn, O and H, at 450 eV, in a periodic amorphous cell of about 72 metal atoms, made self-consistent at the one k-point (¼, ¼, ¼). Each run begins with a rough one in PBEsol, which in a charged cell gives a BRMIX warning, as it starts from neutral atoms. Every run is a single point at a structure that r²SCAN relaxed in our DFT code, in a cell that a learned potential had quenched. A defect's structure is a minimum from a search about one site. It needn't be the lowest there, nor its charge the stable one. The cell has one defect for about 100 O, and a uniform background cancels any charge. Its O are matched to the perfect film's by the least movement, which also names any vacant site, and a distance from the defect is from the nearest of that site and its H. r²SCAN and LAK are meta-GGAs, and HSE06 is a screened hybrid. A quadrupole coupling, as NMR sees it, is C_Q = eQV_zz/h, where V_zz is the largest principal value in size of the electric field gradient at the nucleus, with the atoms at rest and no spin. η is that tensor's asymmetry, from 0 to 1, and near 1 the sign of C_Q means little. Q is 2.85783 for ²H, −25.58 for ¹⁷O, 772 for ¹¹⁵In, 107 for ⁷¹Ga and 122 for ⁶⁷Zn, in mb (Pyykkö, Mol. Phys. 116, 1328, 2018), the last good to 8%. The cores are frozen, so their polarisation is left out. The atoms described are any H, any hydroxyl's O, the nearest metal to any H on metal and, where electrons are trapped, the nearby metal or pair of metals whose spheres gain most s electrons in r²SCAN. Beside an H, those must also match the metals that hold the electrons in our DFT code. If that leaves no O or no metal, the most changed one is added, which is that within 4 Å whose 1s level the defect moves most, up or down. In, Ga and Zn count as bonded to O within 2.65, 2.35 and 2.5 Å, and to H within 2.45, 2.2 and 2.25, and H to O within 1.3.", "film's_making": "The film is modelled by 8 cubic, periodic and stoichiometric cells of 174 atoms, with no surface and no hydrogen of their own. A learned potential cooled each from a melt, at 10 K/ps from 1,900 to 700 K, at no pressure. r²SCAN relaxed the cells to zero pressure, though a cube keeps a shear stress of about 1 GPa, and aged them: it put a vacancy (neutral, and +2) or a proton at each O, or a hydride beside each metal atom, relaxed, undid that and relaxed again, and kept any form that was over 0.04 eV lower with no O–O or metal–metal bond. A wider search can still find lower ones. A sputtered or ALD film isn't made so, and its structure may differ.", "known_errors": "Against PySCF's r²SCAN with all electrons in 11 small molecules, the gradients at In, Ga and Zn were on average 10 to 12% too small with the usual potentials, and 2 to 4% with semicore ones, which free the next s and p shells. With either they were about 4% too small at O, and 3% too large at H. In four cells of amorphous InGaZnO₄, semicore potentials raised In's by 10%, Ga's by 9% and Zn's by 4%. No value here is corrected for that. In five defects' cells with the usual potentials, a cutoff of 600 eV or four k-points moved an element's in r²SCAN by under 1% on average. No larger cell was tried, and no second code has repeated a film.", "lab_check": "Against seven measured couplings of Zn, Ga and O in crystalline oxides and hydroxides, r²SCAN's median miss was 20%, which misses our bar of 15%, LAK's 20% and HSE06's 18%. r²SCAN's were 20 to 26% too small at three Ga, 43% at the one Zn, and up to 17% too large at three O. With semicore potentials, which we tried afterwards, its median miss was 18%. We found none at In or H, or in a film.", "series": "Quadrupole couplings: added H atoms in amorphous In–Ga–Zn oxide (In:Ga:Zn = 2:3:1)", "cell": {"name": "cell 5, site 98", "atoms_with_no_defect": "In24 Ga36 Zn12 O102", "side_Å": 12.95, "film's_density_g/cm³": 5.81}, "charge": "−1", "hydrogen_is": "H on metal", "atoms_within_4_Å_of_the_defect_or_described_below,_by_their_numbers_in_this_cell,_xyz_in_Å": "H 174: 0.00 0.00 0.00; Zn 70: 1.30 1.11 -0.30; Zn 64: -0.65 -0.17 1.84; In 0: -0.90 -2.11 -0.84; O 95: -0.17 2.32 -1.29; O 98: 1.05 -2.54 -0.17; In 16: -2.18 1.65 -0.50; O 164: -1.45 -2.02 1.27; O 131: -0.23 1.78 2.22; O 124: -2.60 0.37 1.14; O 112: 1.09 -0.79 2.60; O 128: 2.89 0.44 0.82; O 137: 2.22 0.43 -2.08; O 81: -2.42 0.09 -1.94; O 170: -0.26 -1.39 -2.77; O 88: 1.85 3.00 0.43; Ga 32: 1.41 -0.88 -3.15; Ga 56: 2.41 0.48 2.59; In 3: 1.89 -2.52 1.71; Ga 26: 0.24 3.76 -0.02; Ga 40: -3.32 -1.45 1.06; O 144: -1.63 3.49 0.59; O 157: -3.17 -2.30 -0.69", "about_this_form": ["This form came from a search for H on metal, which usually isn't the lowest at this charge: in r²SCAN a hydroxyl beside a metal–metal bond is often lower.", "The film doesn't go back once this defect is undone, so its changes include a lasting rearrangement."], "nuclei": [{"nucleus": "²H of atom 174", "is": "an H on metal", "neighbours_(and_how_many_O_each_metal_has)": "Zn at 1.74 Å (4 O), Zn at 1.96 Å (5 O), In at 2.44 Å (5 O); nearest O at 2.65 and 2.75 Å", "C_Q_MHz": {"r²SCAN": 0.036, "LAK": 0.037, "HSE06": 0.038}, "η": {"r²SCAN": 0.46, "LAK": 0.47, "HSE06": 0.49}}, {"nucleus": "¹⁷O of atom 131", "is": "the most changed O within 4 Å", "neighbours_(and_how_many_O_each_metal_has)": "Ga at 1.86 Å (5 O), Zn at 2.03 Å (5 O), In at 2.10 Å (6 O)", "from_the_defect_Å": 2.85, "in_the_perfect_film": "Ga at 1.88 Å (5 O), Zn at 2.10 Å (5 O), In at 2.11 Å (6 O), Ga at 2.13 Å (5 O)", "moved_from_there_Å": 0.51, "in_the_perfect_film_in_r²SCAN": {"C_Q_MHz": -2.16, "η": 0.8}, "C_Q_MHz": {"r²SCAN": 4.57, "LAK": 4.33, "HSE06": 4.73}, "η": {"r²SCAN": 0.38, "LAK": 0.4, "HSE06": 0.35}}, {"nucleus": "⁶⁷Zn of atom 70", "is": "the nearest metal to an H on metal", "neighbours": "O at 2.05, 2.10, 2.12 and 2.14 Å; H at 1.74 Å; nearest metal Ga at 2.87 Å", "from_the_defect_Å": 1.74, "in_the_perfect_film": "O at 2.02, 2.07, 2.09, 2.09 and 2.17 Å; nearest metal Ga at 2.89 Å", "moved_from_there_Å": 0.06, "in_the_perfect_film_in_r²SCAN": {"C_Q_MHz": -8.9, "η": 0.73}, "C_Q_MHz": {"r²SCAN": 12.8, "LAK": 13.1, "HSE06": 13.0}, "η": {"r²SCAN": 0.59, "LAK": 0.59, "HSE06": 0.6}}], "other_atoms_within_4_Å": {"columns": "the atom (and its neighbours), its distance from the defect in Å, C_Q in MHz in the perfect film in r²SCAN, the same here in r²SCAN, LAK and HSE06, and η here in r²SCAN", "rows": ["Zn 64 (5 O and 1 H, was 5 O) 1.96 -10.6 18.0 18.2 17.7 0.10", "In 0 (5 O and 1 H, was 6 O) 2.44 -102 192 191 203 0.47", "O 95 (InGa2Zn) 2.65 -3.23 -3.04 -2.89 -3.07 0.74", "O 98 (In3) 2.75 5.12 5.15 4.71 5.46 0.36", "In 16 (6 O) 2.78 263 254 254 266 0.57", "O 164 (InGaZn2) 2.79 -2.24 -2.16 -2.05 -2.24 0.64", "O 124 (InGa2Zn, was In2Zn2) 2.87 2.05 3.85 3.76 3.96 0.66", "O 112 (InGaZn) 2.92 4.22 4.67 4.37 4.85 0.38", "O 128 (Ga2Zn) 3.03 4.82 4.45 4.13 4.62 0.76", "O 137 (GaZn3) 3.07 -2.01 -2.01 -1.89 -2.13 0.63", "O 81 (In3) 3.11 4.07 4.02 3.73 4.28 0.45", "O 170 (In2Ga) 3.11 5.26 5.72 5.32 5.95 0.36", "O 88 (InGaZn) 3.55 4.68 4.56 4.29 4.73 0.84", "Ga 32 (4 O) 3.56 -19.6 -17.4 -17.5 -18.2 0.77", "Ga 56 (4 O) 3.57 10.8 -12.8 -12.8 -13.4 0.91", "In 3 (5 O) 3.59 182 200 198 214 0.78", "Ga 26 (5 O) 3.77 -14.1 -12.8 -12.8 -13.4 0.20", "Ga 40 (5 O) 3.78 18.4 -12.4 -12.6 -13.1 0.34", "O 144 (InGa2Zn) 3.90 -1.00 1.46 1.40 1.50 0.65", "O 157 (In2Ga2) 3.97 -3.65 4.02 3.84 4.13 0.75"]}, "run_times": ["r²SCAN ground state, with core levels and field gradients, in VASP, 2 runs (174 to 175 atoms): 740 to 768 s each on 16 vCPUs (AMD EPYC, Intel Xeon).", "LAK ground state, with core levels and field gradients, in VASP (175 atoms): 625 s on 16 vCPUs (Intel Xeon).", "HSE06 ground state, with core levels and field gradients, in VASP (175 atoms): 4,223 s on 16 vCPUs (AMD EPYC)."]}